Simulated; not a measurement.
{"formula": "Y2Pt3Zn", "space_group": "Fmmm", "property": "orbital make-up of the electronic states", "method": {"name": "r²SCAN, with Löwdin's projections of the states", "program": "our DFT code", "known_error": "In our tests on 61 crystals, our DFT code and VASP agreed within 0.05 eV on a centre and 1 point on a share nine times in ten, but another choice of orbitals often changes a share by 10 to 60% of itself, and typically moves a centre by 0.1 eV, or by 0.3 for an early metal's d and 0.7 for a metal's p."}, "notes": ["Our DFT code projects the states on free atoms' orbitals, made orthogonal by Löwdin's method, and our own script averages over energy, so counts and shares are approximate.", "A shell's centre is the mean energy of the middle 80% of its filled states, over all its element's atoms, and its marks are the means around their 10% and 90% points. Its count includes its share of the bonds, so a formally empty shell has one too.", "In our tests against measurement (in arXiv:1505.05245 and arXiv:2007.11150), r²SCAN put the d states of Zn and Cd 1.6 to 3.2 eV too high.", "Energies are from the Fermi level, and states are counted down to −12 eV, or −17 for Y 4d and Zn 3d. A shell may have gaps between its marks, so its centre is a mean and needn't be a level. Weight in a distant band can pull a mark far out, and the centre too.", "Densities of states are of both spins, and are converged to about 5%, except beside narrow peaks and in dips. Those at the Fermi level are averaged over about 0.1 eV, so beside a steep edge they take in its tail.", "The rest of the states lies in shells that aren't named, such as most elements' outer s, or in no orbital, as between the atoms. Most metals' empty p shells aren't projected on, so their neighbours' counts and shares take in part of that weight.", "The d shell of Y is wide enough to take in part of the neighbours' states, so its weight in the filled states and at the Fermi level can be too high.", "These states are calculated without spin–orbit coupling, which would split Pt 5d."], "structure": {"cell": {"a": 7.177, "b": 8.528, "c": 15.791}, "sites": [["Y", "8f", 0.25, 0.25, 0.25], ["Y", "8g", 0.2493, 0, 0], ["Pt", "8i", 0, 0, 0.1786], ["Pt", "16m", 0, 0.2553, 0.0835], ["Zn", "8i", 0, 0, 0.3347]], "relaxed_in": "r²SCAN", "starting_structure": "a guess, made by putting other elements into a known structure and scaling its cell"}, "values": {"filled_shells": {"Y 4d": {"electrons_per_atom": 2.0, "centre_eV": -3.03, "lower_mark_eV": -5.7, "upper_mark_eV": -0.4}, "Pt 5d": {"electrons_per_atom": 9.1, "centre_eV": -3.28, "lower_mark_eV": -4.9, "upper_mark_eV": -1.6}, "Zn 3d": {"electrons_per_atom": 9.9, "centre_eV": -7.49, "lower_mark_eV": -7.6, "upper_mark_eV": -6.9}}, "states_at_the_fermi_level_per_eV_per_atom": 0.62, "mean_states_per_eV_per_atom_in_ranges_from_the_fermi_level": {"−1.5 to 0 eV": 0.46, "−0.3 to 0 eV": 0.58, "0 to 0.3 eV": 0.64, "0 to 1.5 eV": 0.6}, "shares_at_the_fermi_level_percent": {"Y 4d": 40, "Pt 5d": 25, "the rest": 34}, "states_at_the_fermi_level_per_eV_per_atom_of_its_element": {"Y 4d": 0.75, "Pt 5d": 0.31, "Zn 3d": 0.012}}, "ground_state": {"method": "r²SCAN", "program": "our DFT code", "energy_above_hull_meV_per_atom": 120, "magnetic_order": "none"}, "notes_on_the_results": {"notes": ["Within 1.5 eV of the Fermi level the density of states, per eV and atom and averaged over about 0.1 eV, is highest (0.95) at −1.45 eV. Within 1.5 eV of the Fermi level it is lowest (0.23) at −1.10 eV.", "The remaining notes are on the crystal's structure and ground state.", "Another structure of this formula, one from Alexandria in space group P6_3/mmc, lies 82 meV per atom below the crystal."]}, "run_times": {"this_property": ["Our DFT code, r²SCAN single point with density of states (12 atoms, 7×7×7 k-mesh, 13×13×13 k-mesh for the density of states): 66 s on 16 vCPUs (Intel Xeon)."]}}